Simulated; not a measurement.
{"formula": "La3AgSiSe7", "space_group": "P6_3", "property": "band gap", "method": {"name": "HSE06, without phonons or spin–orbit coupling, but for the values that name the coupling", "program": "dft", "known_error": "In our tests on 80 compounds of Cu or Ag, HSE06 missed the measured gap by 0.35 eV on average, and was usually too narrow."}, "notes": ["HSE06's band edges were sought on its k-mesh, at points where the ground state's bands lie at or near their edges, and where its own levels pointed to a narrower gap. So a place that symmetry doesn't fix is usually taken from those bands, and is only rough.", "The change that spin–orbit coupling makes to the gap is from HSE06 made self-consistent with it.", "Coordinates of k are in the reciprocal axes of the conventional cell."], "caution": "The crystal's structure or ground state is in some doubt; see the notes after the results.", "values": {"band_gap_eV": 2.36, "gap_type": "indirect", "valence_top_at": "near k = (0, 0, 0.14)", "conduction_bottom_at": "K", "least_direct_gap_eV": 2.54, "least_direct_gap_at": "near k = (0.33, 0.17, 0)", "band_gap_with_spin_orbit_eV": 2.23, "least_direct_gap_with_spin_orbit_eV": 2.46}, "structure": {"cell": {"a": 10.9, "c": 6.103}, "sites": [["Ag", "2a", 0, 0, 0], ["La", "6c", 0.1247, 0.3578, 0.4606], ["Si", "2b", "1/3", "2/3", 0.8696], ["Se", "2b", "1/3", "2/3", 0.2381], ["Se", "6c", 0.0916, 0.266, 0.9745], ["Se", "6c", 0.1125, 0.5884, 0.7249]], "relaxed_in": "r²SCAN", "starting_structure": "a measured one from the Crystallography Open Database"}, "ground_state": {"method": "r²SCAN", "program": "dft", "energy_above_hull_meV_per_atom": 0, "band_gap_eV": 1.95, "magnetic_order": "none"}, "notes_on_the_results": {"notes": ["The remaining notes are on the crystal's structure and ground state.", "Its volume ends 8% larger than in the measured structure from which it began, which is beyond the usual error."]}, "run_times": {"this_property": ["HSE06 single point with band energies (24 atoms, 36 k-points, bands at 4 k-points): 94 s on 32 vCPUs (AMD EPYC).", "HSE06 single point with band energies (24 atoms, 12 k-points, bands at 6 k-points): 2.5 min on 16 vCPUs (AMD EPYC).", "r²SCAN+SOC single point with band energies (24 atoms, 16 k-points, with a search for the band edges over many further k-points): 56 s on 16 vCPUs (AMD EPYC).", "HSE06+SOC single point with band energies (24 atoms, 12 k-points, bands at 4 k-points): 37 min on 8 vCPUs (AMD EPYC).", "Together these used 6.7 vCPU-hours."]}}